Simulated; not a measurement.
{"formula": "Y2ScRh4Ge3", "space_group": "P-4m2", "property": "relaxed structure and formation energy", "method": {"name": "r²SCAN", "program": "dft", "known_error": "On alloys and other crystals with few anions or none in our tests, it missed measured formation enthalpies by 0.05 eV per atom and volumes by 1.5% on average. Its competing phases and elements may have used any of our builds. Put on one zero, their energies agreed within 0.13 meV per atom in nine of ten, but about one magnetic run in fifty ended in another state."}, "notes": ["A learned potential took the relaxation's first steps, and DFT finished it. No distortion of lower symmetry was looked for, except any that an order of spins or orbitals brings, so the crystal may be unstable against one.", "The hull is built from a list of measured and predicted phases of these elements, in the same method. Most of those were relaxed by a learned potential and then loosely by DFT, which in a few left the potential's cell as it was.", "In our tests the cohesive energies of 22 transition metals missed by 0.4 eV per atom on average, and a compound carries its elements' errors in proportion.", "The states at the Fermi level are averaged over about 0.1 eV.", "A label such as Rh1 counts that element's sites, in the structure's order.", "The formation energy is relative to hcp Y (ferromagnetic in r²SCAN, unlike the real metal; the moments lower that metal by about 40 meV per Y atom), hcp Sc (ferromagnetic in r²SCAN, unlike the real metal; the moments lower that metal by about 40 meV per Sc atom), fcc Rh and diamond Ge.", "Our list of phases has no other structure of this formula, so none was compared."], "structure": {"cell": {"a": 4.075, "c": 10.892}, "sites": [["Y", "2g", 0, 0.5, 0.266], ["Sc", "1a", 0, 0, 0], ["Rh", "1c", 0.5, 0.5, 0.5], ["Rh", "1d", 0, 0, 0.5], ["Rh", "2g", 0, 0.5, 0.8489], ["Ge", "1b", 0.5, 0.5, 0], ["Ge", "2g", 0, 0.5, 0.6258]], "relaxed_in": "r²SCAN", "before_relaxation": {"source": "a calculated one from the Alexandria database", "space_group": "P-4m2", "cell": {"a": 4.092, "c": 11.021}, "sites": [["Y", "2g", 0, 0.5, 0.2675], ["Sc", "1a", 0, 0, 0], ["Rh", "1c", 0.5, 0.5, 0.5], ["Rh", "1d", 0, 0, 0.5], ["Rh", "2g", 0, 0.5, 0.8489], ["Ge", "1b", 0.5, 0.5, 0], ["Ge", "2g", 0, 0.5, 0.6266]]}}, "values": {"formation_energy_eV_per_atom": -0.977, "energy_above_hull_meV_per_atom": 49, "cohesive_energy_eV_per_atom": 5.54, "band_gap_eV": 0.0, "states_at_fermi_level_per_eV_per_atom": 0.5, "unenhanced_sommerfeld_coefficient_mJ_per_K2_per_mol_of_atoms": 1.18, "density_g_per_cm3": 7.83, "volume_Å3_per_atom": 18.08, "magnetic_order": "none", "dimensions_of_bonding": 3, "is_polar": false, "nearest_neighbours_Å": {"Rh–Ge": 2.43, "Sc–Rh": 2.62, "Y–Ge": 3.11}, "neighbours": {"Y": "6 Ge (4 at 3.11 and 2 at 3.54 Å), 8 Rh (4 at 3.14 and 4 at 3.26 Å) and 2 Sc at 3.54 Å [1 more Ge at 3.92 Å]", "Sc": "4 Rh at 2.62 Å, 4 Ge at 2.88 Å and 4 Y at 3.54 Å [distorted cuboctahedron]", "Rh1 and Rh2": "4 Ge at 2.46 Å, 4 Rh at 2.88 Å and 4 Y at 3.26 Å", "Rh3": "3 Ge (1 at 2.43 and 2 at 2.62 Å), 2 Sc at 2.62 Å and 4 Y at 3.14 Å", "Ge1": "4 Rh at 2.62 Å, 4 Sc at 2.88 Å and 4 Y at 3.54 Å [distorted cuboctahedron]", "Ge2": "5 Rh (1 at 2.43 and 4 at 2.46 Å) and 4 Y at 3.11 Å"}, "shortest_distances_of_other_pairs_Å": {"Ge–Ge": 3.98}, "lowest_mixture_of_other_formulas": [{"formula": "Y4Rh7Ge6", "space_group": "Im-3m", "share_of_atoms": 0.567, "formation_energy_eV_per_atom": -1.001, "structure_is_by_analogy": true}, {"formula": "YRhGe", "space_group": "Pnma", "share_of_atoms": 0.2, "formation_energy_eV_per_atom": -1.051, "structure_is_from": "the Materials Project"}, {"formula": "ScRh", "space_group": "Pm-3m", "share_of_atoms": 0.133, "formation_energy_eV_per_atom": -1.075, "structure_is_from": "the Materials Project"}, {"formula": "ScRhGe", "space_group": "P-62m", "share_of_atoms": 0.1, "formation_energy_eV_per_atom": -1.055, "structure_is_from": "the Materials Project"}], "energy_above_that_mixture_meV_per_atom": 49}, "notes_on_the_results": {"notes": ["No lower state came from starting with parallel spins."]}, "run_times": {"relaxation_and_ground_state": ["The learned potential PET-MAD, first guess at the structure, which DFT may not use (10 atoms): 8 s on 4 vCPUs (AMD EPYC).", "r²SCAN single point, 5 runs (10 atoms): from 11 s (196 k-points, light settings) to 24 s (486 k-points) on 4 vCPUs (AMD EPYC), summing to 95 s.", "r²SCAN relaxation (10 atoms, 200 k-points, 5 steps): 32 s on 4 vCPUs (AMD EPYC).", "r²SCAN single point with band energies (10 atoms, 256 k-points, bands at 126 k-points): 11 s on 16 vCPUs (AMD EPYC).", "Together these used 12 vCPU-minutes."]}}